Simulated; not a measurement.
{"formula": "Cs3Bi3NpSe8", "space_group": "R-3m", "property": "magnetic ground state among collinear orders", "method": {"name": "r²SCAN+rVV10", "program": "dft", "known_error": "On compounds of Ce, Yb and the actinides in our tests, it told rightly whether a magnet has a net moment or is an antiferromagnet in 29 of 41, and gave moments to 30 of 43 that have no magnetic order."}, "notes": ["The moments are spins alone, and a site's is that within a sphere whose radius is about 0.4 of its atom's shortest bond.", "A label such as Se2 counts that element's sites, in the structure's order.", "The values with spin–orbit coupling rest on a further run, with no atom moved and the spins started along c. All the others leave it out. A small change in an actinide's spin doesn't show that the coupling matters little.", "A partly filled 5f shell has several states in r²SCAN, and a calculation can end in one that is up to 0.1 eV per atom above the lowest, with another gap and another ranking of the magnetic orders.", "The moments on neptunium are the spins alone, without the orbital moment, which opposes the spin and is usually as large or larger. The real moments on neptunium, and their order, may be quite different, or they may vanish.", "r²SCAN puts the filled 5f levels of neptunium too high and the empty ones too low, so the real gap may be much wider than r²SCAN's.", "The ground state's band edges weren't searched for again with spin–orbit coupling, so its gap with that may be too wide. The ground state's two gaps alone don't show whether spin–orbit coupling has inverted the bands.", "With spin–orbit coupling a gap in r²SCAN+rVV10 is usually too narrow, unless the bands are inverted, so it needn't be nearer the real one than the gap without."], "caution": "Some of these results are doubtful; see the notes after them.", "structure": {"cell": {"a": 8.47, "c": 25.495}, "sites": [["Cs", "9d", 0.5, 0, 0.5], ["Bi", "9e", 0.5, 0, 0], ["Np", "3a", 0, 0, 0], ["Se", "6c", 0, 0, 0.2688], ["Se", "18h", 0.161, 0.839, 0.0623]], "relaxed_in": "r²SCAN+rVV10", "starting_structure": "a calculated one from the Alexandria database"}, "values": {"magnetic_order": "antiferromagnetic", "kind_of_order_is_decided_in_this_method": false, "net_moment_μB_per_formula_unit": 0.0, "site_moments_μB": {"Np": [3.07, -3.07], "Se2": [0.04, -0.04]}, "with_spin_orbit": {"sizes_of_spin_moments_μB": {"Np": 2.91}}, "without_it_on_the_same_k_points": {"sizes_of_spin_moments_μB": {"Np": 3.07}}, "list_of_orders": [{"order": "the ground state's order (spins opposed in 2/3 of the Np–Np pairs at 8.45 Å and 2/3 at 9.82 Å)", "energy_meV_per_magnetic_atom": -1.5}, {"order": "spins opposed in 2/3 of the Np–Np pairs at 8.45 Å and 1/3 at 9.82 Å", "energy_meV_per_magnetic_atom": -1.5}, {"order": "parallel spins", "energy_meV_per_magnetic_atom": 0}, {"order": "spins opposed in none of the Np–Np pairs at 8.45 Å and all at 9.82 Å", "energy_meV_per_magnetic_atom": 0.1}]}, "ground_state": {"method": "r²SCAN+rVV10", "program": "dft", "energy_above_hull_meV_per_atom": 0}, "notes_on_the_results": {"notes": ["By their coarse meshes of k-points, the list's energies can be several meV off.", "The magnetic order is undecided, since the orders that were compared may have ended in different structures or states. The values are for the one that ends lowest. Spins are opposed in 2/3 of the Np–Np pairs at 8.47 Å and in 2/3 at 9.80 Å. The spins form alternating (012) layers, 6.4 Å apart. With its spins parallel, the net moment is 3.00 μB per formula unit, which counts the spin outside the spheres too.", "This is the lowest state found from four collinear starts. The list's distances and energies, per Np, are from rougher runs with fewer k-points, on the structure relaxed from parallel spins. With the two compared states relaxed and with the full k-points, this state lies 175 meV per Np below parallel spins.", "The spins lie far apart for so large a coupling. So the final difference probably comes from a distortion or a state that only one of the orders reached."]}}